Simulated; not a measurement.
{"formula": "Sc2CuIn8", "space_group": "P4/mmm", "property": "a calculation that gave no result", "of": {"calculation": "a search for hops in a learned potential", "settings": {"ion": "In", "by": "vacancy"}}, "method": {"name": "a search for hops in a learned potential, for the crystal as relaxed in r²SCAN", "program": "UPET 0.3.1, and the DFT code"}, "structure": {"cell": {"a": 4.561, "c": 11.764}, "sites": [["Sc", "2g", 0, 0, 0.3151], ["Cu", "1a", 0, 0, 0], ["In", "2e", 0, 0.5, 0.5], ["In", "2h", 0.5, 0.5, 0.3098], ["In", "4i", 0, 0.5, 0.1281]], "relaxed_in": "r²SCAN", "starting_structure": "a calculated one from the Alexandria database"}, "ground_state": {"method": "r²SCAN", "program": "dft", "energy_above_hull_meV_per_atom": 25, "magnetic_order": "none"}, "notes_on_the_results": {"notes": ["No barrier is given for In by vacancies, since the lowest path that was found between In's own sites needs a hop of 3.23 Å, while Cu's lie 2.73 Å from them, so that a cycle of jumps through those, which isn't tried, may be lower. So DFT had no sound path to calculate. The search ran in the learned potential PET-MAD, in a supercell of 88 atoms that repeats every 12.9 Å, with the crystal's lattice held. The vacancy and its saddles were then relaxed again in a cell of 176 atoms (14.9 Å), whose energies are given. The vacancy is lowest at In3. It is 0.05 eV higher at In2 and 0.20 eV higher at In1. Energies are counted from the vacancy's lowest form. The vacancy's lowest hops are one from In3 to In3, of 3.01 Å along c, with its saddle at 0.15 eV; one from In3 to In3, of 3.23 Å along ⟨110⟩, at 0.43 eV; one from In3 to In2, of 3.13 Å in the ac plane, at 0.46 eV; one from In2 to In1, of 3.19 Å in the ac plane, at 0.63 eV; one from In1 to In1, of 3.23 Å along ⟨110⟩, at 0.81 eV. Of 13 candidate hops, 5 were followed to a saddle. As the potential relaxes them, without DFT, the hops that it followed to a saddle cross the crystal in the ab plane at 0.43 eV, which fails a check and may be far off. That figure doesn't count as a value. Every barrier, place, length and energy here, but the perfect crystal's, comes from structures that the learned potential relaxed and DFT didn't. Within one search, any second potential only recalculates the energies, with no atom moved, and its figures aren't given here."]}, "run_times": {"this_calculation": ["The learned potential PET-MAD, relaxations and nudged elastic bands for a vacancy's hops, then single points of the smaller cell in PET-OMat (87 atoms, at least 5 paths, minima and saddles relaxed again with 175 atoms): 95 s on 16 vCPUs (Intel Xeon)."]}}